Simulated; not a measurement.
{"material": "amorphous Zn₅₀In₂₉Ga₂₁ oxide", "nominal_atomic_percent": {"Ga": 9.33, "In": 12.89, "O": 55.56, "Zn": 22.22}, "how_its_cells_were_made": "The learned potential PET-MAD-S 1.6 cooled 6 melts of about 99 atoms (starting temperature 2900 to 3900 K) at 64 to 86 K/ps, with its pressure corrected to DFT's, to 45% of their starting temperature, and then to 300 K in a few ps. VASP, in r²SCAN+rVV10 without spin, then relaxed each glass's atoms and volume at 0 K. Springs kept the hot anions from pairing. So fast a quench leaves more disorder than a real glass has, and the composition may really crystallise or unmix.", "cell": "Number 4 of 6. One cell's values scatter about the glass's.", "atoms_in_the_cell": {"Ga": 9, "In": 13, "O": 55, "Zn": 22}, "structure": {"method": "A learned potential's quench, last relaxed in r²SCAN+rVV10 by our DFT code.", "cubic_cell_side_angstrom": 10.752, "positions_angstrom": {"Ga": [[2.13, 3.4, 10.61], [4.77, 8.0, 9.52], [7.62, 1.37, 8.14], [6.51, 3.01, 3.3], [3.96, 3.35, 8.08], [2.72, 6.05, 8.94], [1.67, 4.29, 2.82], [8.81, 8.82, 2.55], [8.35, 10.72, 10.73]], "In": [[8.16, 7.59, 9.31], [0.8, 1.13, 4.86], [5.54, 2.06, 0.03], [6.95, 5.93, 3.92], [1.25, 3.97, 6.26], [1.39, 9.39, 2.43], [4.59, 8.31, 4.46], [3.52, 6.98, 1.4], [9.81, 6.19, 1.34], [0.47, 8.54, 10.01], [7.14, 10.52, 4.89], [2.49, 8.93, 7.4], [3.41, 1.46, 2.36]], "O": [[2.77, 8.1, 3.19], [9.84, 0.35, 6.0], [2.38, 3.75, 4.44], [7.6, 4.3, 2.59], [3.17, 5.18, 2.27], [5.0, 8.41, 0.66], [7.2, 6.23, 10.7], [0.64, 5.91, 5.46], [8.42, 5.5, 5.36], [9.22, 9.44, 9.7], [0.09, 0.12, 3.19], [2.16, 8.4, 0.46], [9.41, 8.2, 7.13], [10.43, 4.72, 7.65], [4.22, 6.25, 10.15], [3.77, 2.85, 9.87], [4.67, 2.03, 7.02], [6.36, 8.47, 8.75], [10.41, 8.37, 1.75], [8.58, 9.12, 4.33], [9.59, 4.3, 0.21], [1.79, 2.82, 1.66], [7.64, 6.04, 8.0], [1.7, 5.16, 10.34], [3.88, 9.67, 8.99], [6.76, 3.49, 10.02], [9.99, 6.86, 10.13], [1.34, 7.29, 8.43], [1.26, 8.83, 5.62], [0.13, 5.24, 2.77], [7.71, 2.84, 6.99], [5.6, 9.95, 3.65], [8.2, 7.03, 2.46], [5.69, 4.17, 4.56], [2.79, 0.75, 4.17], [5.34, 6.85, 2.88], [5.18, 2.6, 2.12], [9.3, 1.27, 0.8], [7.37, 1.76, 4.33], [6.91, 0.72, 9.75], [6.24, 7.32, 5.52], [7.04, 0.03, 6.95], [7.66, 9.68, 1.38], [1.76, 1.79, 6.67], [3.66, 6.53, 5.22], [3.85, 7.29, 7.91], [4.57, 0.42, 0.87], [0.96, 10.05, 8.5], [1.96, 0.25, 1.19], [10.45, 3.04, 4.98], [5.29, 4.61, 7.63], [9.41, 1.32, 8.6], [4.13, 9.72, 6.2], [0.87, 2.36, 9.83], [2.58, 4.52, 7.79]], "Zn": [[3.16, 10.16, 10.66], [0.3, 1.25, 1.51], [3.59, 0.89, 5.92], [0.0, 6.73, 7.1], [9.75, 10.17, 7.84], [7.89, 7.25, 6.41], [7.69, 4.36, 0.69], [5.73, 9.9, 1.73], [10.67, 5.06, 9.5], [8.89, 2.09, 5.55], [5.98, 3.3, 6.25], [3.96, 4.97, 4.07], [1.87, 7.16, 4.74], [9.96, 4.95, 4.41], [10.17, 9.21, 5.4], [6.2, 5.24, 9.26], [0.91, 1.25, 8.31], [8.57, 4.58, 7.2], [4.94, 6.29, 6.68], [6.46, 7.23, 1.34], [5.48, 9.9, 7.7], [9.69, 2.55, 10.14]]}}, "density": {"method": "The volume that VASP's r²SCAN+rVV10 gave after the learned potential's quench.", "known_error": "It was 4% from the measured density (root mean square) in 45 oxide glasses and dense films.", "g_per_cm3": 5.93}, "thermal_conductivity": {"method": "Calculated by the harmonic theory of Allen and Feldman, in r²SCAN+rVV10 without spin, by our plane-wave PAW DFT code. That relaxed the cell's atoms again at its volume, to 0.003 eV/Å, and found its force constants by perturbation theory, at 500 eV and Γ. They were interpolated to 4×4×4 wavevectors, with the long-ranged forces of the Born charges. A mode's diffusivity sums its couplings to the others by the heat flux, and we gave that sum's delta function a Gaussian's standard deviation of 0.97 meV, which is four spacings of the lower half of the modes. The modes have Bose–Einstein statistics, and the structure is frozen at every temperature. Anharmonicity, the long free paths of sound waves, any electrons' heat and a film's interfaces are left out.", "known_error": "It usually reads low, and it failed its check on films. For about 55 bulk oxide glasses at room temperature, it gave a median 0.8 of the measured value, and 0.65 to 1.1 for eight in ten. About a quarter of those were measured as diffusivities, which we multiplied by our own heat capacities. For 19 oxide and nitride films the median was 0.8 too, but that range was 0.5 to 1.6, and it predicted the changes between one laboratory's films no better than assuming none. In–Zn and In–Ga–Zn oxides read 0.45 to 0.75, and no oxide of Hf or Zr could be checked. Other temperatures are nearly unchecked, and the cold values can be much lower still, as Si₃N₄'s was at 100 K.", "at_300_k_w_per_m_k": 0.747, "along_x_y_and_z_at_300_k_w_per_m_k": [0.769, 0.7, 0.771], "by_temperature_w_per_m_k": {"100 K": 0.439, "150 K": 0.565, "200 K": 0.65, "250 K": 0.707, "300 K": 0.747, "400 K": 0.795, "500 K": 0.82, "600 K": 0.835}}, "dielectric_response": {"method": "Perturbation theory in r²SCAN+rVV10 by our DFT code, on a shifted 2×2×2 mesh, with the ions' part from the harmonic modes at Γ. One soft mode can dominate that part in a cell.", "known_error": "These weren't themselves checked against measurements. In 356 oxide cells both constants were a median 2% above those of a method in VASP, whose static constant erred by about 25% against measured oxides. That one was 1.6 to 1.8 times too high for five of nine films with much La or Zr, and only 0.4 to 0.6 of the four highest measured constants, those of Nb₂O₅, SrTa₂O₆, LaLuO₃ and a bismuth borate.", "electronic_dielectric_constant": 4.18, "static_dielectric_constant": 13.1, "mean_born_charges_e": {"Ga": 2.87, "In": 3.2, "O": -2.07, "Zn": 2.1}}, "run_times": ["r²SCAN+rVV10 relaxation, perturbation theory with a field and Allen–Feldman sums in our DFT code (99 atoms): 629 s on 16 vCPUs (AMD EPYC)."]}